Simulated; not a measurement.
{"formula": "Rb3Bi2NpS6", "space_group": "C2/m", "property": "relaxed structure and formation energy", "method": {"name": "r²SCAN+rVV10", "program": "dft", "known_error": "On compounds of Pa to Cm in our tests, with or without rVV10, it missed over 50 measured formation enthalpies by 0.07 to 0.08 eV per atom and 147 volumes by 2.2% on average."}, "notes": ["A learned potential took the relaxation's first steps, and DFT finished it. No distortion of lower symmetry was looked for, except any that an order of spins or orbitals brings, so the crystal may be unstable against one.", "The values with spin–orbit coupling rest on a further run, with no atom moved and the spins started along c. All the others leave it out. With Pa to Cm we haven't tested the coupling's effect on the formation energy against measurement, and it can differ much between functionals and between programs.", "The hull is built from a list of measured and predicted phases of these elements, in the same method. Most of those were relaxed by a learned potential and then loosely by DFT, which in a few left the potential's cell as it was.", "In our tests the cohesive energies of Th to Cm missed by up to 1 eV per atom.", "Without spin–orbit coupling, which lowers free atoms of Tl, Pb, Bi and Po, the cohesive energy is too high.", "A label such as Rb1 counts that element's sites, in the structure's order.", "The formation energy is relative to bcc Rb, rhombohedral Bi, α-Np and orthorhombic S₈.", "Our list of phases has no other structure of this formula, so none was compared.", "A partly filled 5f shell has several states in r²SCAN, and a calculation can end in one that is up to 0.1 eV per atom above the lowest, with another gap and another ranking of the magnetic orders.", "The moments on neptunium are the spins alone, without the orbital moment, which opposes the spin and is usually as large or larger. The real moments on neptunium, and their order, may be quite different, or they may vanish.", "Neptunium has no stable isotope, so this crystal is radioactive.", "Its two gaps alone don't show whether spin–orbit coupling has inverted the bands.", "With spin–orbit coupling a gap in r²SCAN+rVV10 is usually too narrow, unless the bands are inverted, so it needn't be nearer the real one than the gap without.", "r²SCAN+rVV10 can choose the wrong magnetic order, or give one to a crystal that really has none."], "caution": "Some of these results are doubtful; see the notes after them.", "structure": {"cell": {"a": 7.19, "b": 12.453, "c": 8.001, "beta": 107.42}, "sites": [["Rb", "2a", 0, 0, 0], ["Rb", "4g", 0, 0.3323, 0], ["Bi", "4h", 0, 0.1665, 0.5], ["Np", "2d", 0, 0.5, 0.5], ["S", "4i", 0.2354, 0, 0.7017], ["S", "8j", 0.2331, 0.3341, 0.7014]], "relaxed_in": "r²SCAN+rVV10", "before_relaxation": {"source": "a calculated one from the Alexandria database", "space_group": "C2/m", "cell": {"a": 7.27, "b": 12.591, "c": 8.056, "beta": 107.48}, "sites": [["Rb", "2a", 0, 0, 0], ["Rb", "4g", 0, 0.3308, 0], ["Bi", "4h", 0, 0.1663, 0.5], ["Np", "2d", 0, 0.5, 0.5], ["S", "4i", 0.2393, 0, 0.6983], ["S", "8j", 0.2291, 0.3366, 0.6975]]}}, "values": {"formation_energy_eV_per_atom": -1.268, "energy_above_hull_meV_per_atom": 0, "cohesive_energy_eV_per_atom": 3.85, "band_gap_eV": 1.1, "gap_is_direct": false, "least_direct_gap_eV": 1.16, "density_g_per_cm3": 5.36, "volume_Å3_per_atom": 28.48, "magnetic_order": "antiferromagnetic", "kind_of_order_is_decided_in_this_method": false, "net_moment_μB_per_formula_unit": 0.0, "formation_energy_with_spin_orbit_eV_per_atom": -1.192, "band_gap_with_spin_orbit_eV": 0.4, "dimensions_of_bonding": 3, "is_polar": false, "nearest_neighbours_Å": {"Np–S": 2.84, "Bi–S": 2.85, "Rb–S": 3.3}, "neighbours": {"Rb1": "6 S (4 at 3.30 and 2 at 3.31 Å) [RbS₆ octahedron, angles 77 to 103°]", "Rb2": "6 S (2 at 3.30 and 4 at 3.31 Å) [RbS₆ octahedron, angles 77 to 102°]", "Bi": "6 S at 2.85 Å [BiS₆ octahedron, angles 86 to 94°]", "Np": "6 S at 2.84 Å [NpS₆ octahedron, angles 87 to 93°]", "S1": "1 Np at 2.84 Å, 2 Bi at 2.85 Å and 3 Rb at 3.31 Å", "S2": "1 Np at 2.84 Å, 2 Bi at 2.85 Å and 3 Rb (2 at 3.30 and 1 at 3.31 Å)"}, "lowest_mixture_of_other_formulas": [{"formula": "RbBiS2", "space_group": "R-3m", "share_of_atoms": 0.667, "formation_energy_eV_per_atom": -0.934, "structure_is_from": "the Materials Project"}, {"formula": "RbNpS2", "space_group": "R-3m", "share_of_atoms": 0.333, "formation_energy_eV_per_atom": -1.922, "structure_is_from": "Alexandria"}], "energy_above_that_mixture_meV_per_atom": -4}, "notes_on_the_results": {"notes": ["Through its 6 S, Bi shares edges with 3 Bi and 3 Np. Through its 6 S, Np shares edges with 6 Bi. That count leaves out Rb.", "Its gap is called direct or indirect in the zone of the magnetic cell, which is twice as large as the crystal's primitive cell and folds its bands. r²SCAN puts the filled 5f levels of neptunium too high and the empty ones too low, so the real gap may be much wider than r²SCAN's.", "Its orders lie further apart than couplings of spins could put them, mostly by their fillings of the 5f orbitals, so the order is in doubt."]}, "run_times": {"relaxation_and_ground_state": ["The learned potential PET-OMat, first guess at the structure, which DFT may not use (12 atoms): 9 s on 4 vCPUs (Intel Xeon).", "r²SCAN+rVV10 single point, 6 runs (12 atoms, spin-polarised): from 31 s (30 k-points, light settings) to 1.7 min (30 k-points) on 4 vCPUs (Intel Xeon), summing to 5.0 min.", "r²SCAN+rVV10 single point, 7 runs (spin-polarised): from 23 s (24 atoms, 15 k-points, light settings) to 24 min (24 atoms, 64 k-points) on 16 vCPUs (Intel Xeon), summing to 34 min.", "r²SCAN+rVV10 relaxation (12 atoms, 4×4×4 k-mesh, spin-polarised, 6 steps): 4.2 min on 16 vCPUs (Intel Xeon).", "r²SCAN+rVV10 single point with band energies, 3 runs (24 atoms, spin-polarised): from 3.0 min (12 k-points, bands at 13 k-points) to 31 min (64 k-points, bands at 100 k-points) on 16 vCPUs (Intel Xeon), summing to 58 min.", "r²SCAN+rVV10+SOC single point with band energies, 2 runs (24 atoms, 12 k-points): 8.2 min (bands at 13 k-points) and 57 min (with a search for the band edges over many further k-points) on 16 vCPUs (Intel Xeon).", "Together these used 43 vCPU-hours."]}}